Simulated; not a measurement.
{"material": "amorphous Al₇₈Si₂₂ oxynitride with 20% N", "family": "silicate glasses and oxynitrides", "design": {"base": "Al", "second": "Si", "second_percent": 22, "third": null, "third_percent": 0, "fourth": null, "fourth_percent": 0, "nitrogen": 20}, "nominal_atomic_percent": {"Al": 31.66, "N": 11.88, "O": 47.53, "Si": 8.93}, "method": "One cell of this glass, which learned potentials quenched from the melt and DFT then relaxed. One cell's values scatter about the glass's. Springs kept the hot anions from pairing. So fast a quench leaves more disorder than a real glass has, and the composition may really crystallise or unmix. VASP then calculated the cells in r²SCAN+rVV10 at one k-point, without spin. A cell counts as relaxed if no force is over 0.15 eV/Å. A learned potential proposes how the ions follow a strain or a field, and directions in which it slides are pinned. That can leave one cell's modulus a fifth too high. The moduli are Voigt's averages, an upper bound. Neighbours are counted within 1.32 times the cation's usual distance to its three nearest anions, and their means are over the cations. The mean bond length averages each kind of bond's median. The formation energy is from the elements' crystals and molecules, whose runs had their own cutoff and k-meshes, with no correction. The electrons' responses are plain r²SCAN's. The spectrum is of independent electrons on a finer mesh, with the empty bands raised by HSE06's shift. Tauc's line is fitted where α is 30,000 to 200,000 per cm, and no gap is given where it ends well below the cells' lowest transitions. The index is at 633 nm, from ε∞ in a finite field, with that spectrum's dispersion.", "check_against_measurements": {"summary": "Against measurements on dense films and bulk glasses of oxides and oxynitrides, this method's mean error, and its root-mean-square error in a change, were: density 1% low and 5% (45 cases); Young's modulus 18% low and 21% (29 cases); index 1% high and 3% (34 cases); dielectric constant κ 3% low and 37% (76 cases); Tauc gap 13% low and 23% (31 cases, and 1 with no value). Over amorphous materials of all sorts, they were 1% high and 2% for 50 bond lengths, and 1% high and 13% for 53 coordination numbers. No formation energy or thermal conductivity was compared.", "properties": {"density": {"bar": "met", "least_change_taken_as_resolved": "12%"}, "Young's modulus": {"bar": "missed, with an error in a change of 21% (23% among films), against a bar of 11% and 64% for predicting no change", "least_change_taken_as_resolved": "26%"}, "refractive index": {"bar": "missed, with an error in a change of 4.1% among films, against a bar of 3.5% and 19% for predicting no change", "least_change_taken_as_resolved": "7%"}, "dielectric constant κ": {"bar": "missed, with an error in a change of 37% (45% among films), against a bar of 15% and 90% for predicting no change", "least_change_taken_as_resolved": "57%"}, "Tauc gap": {"bar": "missed, with an error in a change of 23%, against a bar of 9% and 39% for predicting no change", "least_change_taken_as_resolved": "26%"}, "mean bond length": {"bar": "missed, with an error in a change of 2.7% among films, against a bar of 2% and 22% for predicting no change", "least_change_taken_as_resolved": "4%"}, "mean coordination number": {"bar": "missed, with an error in a change of 13% (15% among films), against a bar of 10% and 69% for predicting no change", "least_change_taken_as_resolved": "17%"}}}, "atoms_in_the_cell": {"Al": 32, "N": 12, "O": 48, "Si": 9}, "density_g_per_cm3": 3.046, "youngs_modulus_gpa": 169.919, "mean_coordination": 4.317, "mean_bond_length_angstrom": 1.799, "formation_energy_ev_per_atom": -2.74, "static_dielectric_constant": 8.065, "refractive_index": 1.735, "tauc_gap_ev": 5.079, "bulk_modulus_gpa": 130.004, "shear_modulus_gpa": 66.263, "electronic_dielectric_constant": 2.956, "hse06_gap_between_levels_at_gamma_ev": 4.451, "failures": [], "structure_from_the_learned_potential": {"cubic_cell_side_angstrom": 10.383, "positions_angstrom": {"Al": [[7.916, 1.273, 1.684], [9.419, 3.323, 6.235], [7.859, 4.813, 4.307], [1.212, 3.825, 0.768], [0.943, 9.244, 1.065], [1.914, 6.264, 7.349], [2.639, 3.87, 3.3], [8.655, 9.514, 3.996], [5.596, 0.044, 8.71], [6.505, 2.774, 6.091], [4.0, 4.422, 6.385], [2.233, 1.139, 2.402], [4.133, 8.468, 0.437], [3.74, 4.445, 0.761], [1.543, 6.851, 2.11], [4.881, 2.968, 8.816], [2.966, 0.231, 6.783], [1.381, 1.425, 5.187], [4.723, 7.14, 5.764], [7.907, 2.044, 9.034], [2.821, 0.575, 9.675], [8.427, 9.454, 9.837], [6.816, 6.688, 0.012], [5.871, 10.182, 5.706], [2.064, 6.157, 4.7], [1.949, 6.676, 9.843], [8.597, 7.157, 1.902], [2.012, 2.905, 7.941], [7.398, 8.558, 6.909], [10.246, 4.303, 8.575], [4.859, 6.096, 8.714], [7.649, 5.666, 7.196]], "N": [[2.311, 8.001, 0.703], [8.005, 2.095, 7.06], [5.267, 6.943, 4.04], [2.177, 10.105, 5.233], [9.379, 3.835, 4.501], [4.767, 4.508, 9.712], [10.149, 8.621, 4.721], [1.323, 5.264, 3.225], [7.771, 9.996, 5.716], [10.058, 3.947, 1.634], [8.414, 7.173, 6.47], [1.98, 10.215, 8.28]], "O": [[8.291, 0.776, 10.302], [2.508, 1.95, 6.472], [3.271, 4.596, 4.806], [7.603, 2.976, 1.343], [5.179, 7.352, 9.967], [2.596, 4.527, 7.404], [6.277, 6.51, 1.799], [5.714, 8.441, 6.394], [0.376, 3.077, 7.311], [4.78, 0.246, 7.102], [6.297, 0.922, 2.135], [1.842, 0.551, 0.731], [1.132, 3.371, 9.517], [7.063, 4.484, 5.884], [4.127, 4.935, 2.398], [7.91, 8.095, 0.422], [6.415, 4.434, 3.443], [8.894, 5.893, 3.209], [5.025, 5.804, 6.887], [2.085, 7.675, 3.651], [9.54, 10.354, 7.773], [5.062, 3.152, 7.026], [6.808, 6.135, 8.66], [3.862, 1.174, 2.985], [4.333, 10.002, 9.86], [5.852, 1.551, 4.857], [10.021, 1.319, 5.532], [1.265, 9.953, 2.778], [3.349, 2.11, 8.991], [10.34, 7.698, 1.739], [8.829, 3.502, 9.576], [10.276, 9.246, 9.832], [0.714, 5.93, 8.784], [6.133, 1.731, 9.095], [7.568, 8.318, 3.114], [8.901, 0.327, 2.751], [9.062, 4.715, 7.36], [8.251, 5.639, 0.619], [2.658, 3.114, 1.544], [5.49, 9.673, 4.052], [2.148, 5.4, 0.669], [1.68, 2.33, 3.689], [3.129, 6.806, 8.582], [4.98, 8.786, 1.883], [2.975, 6.99, 5.991], [7.114, 9.435, 8.52], [0.491, 8.161, 7.367], [0.667, 6.212, 5.894]], "Si": [[0.499, 9.517, 8.273], [8.847, 0.708, 6.464], [10.012, 7.525, 6.04], [8.612, 4.051, 0.765], [10.1, 4.638, 3.213], [5.347, 0.842, 3.363], [1.354, 9.088, 4.205], [5.873, 8.24, 3.079], [5.504, 5.645, 2.956]]}}, "structure_relaxed_by_dft": {"cubic_cell_side_angstrom": 10.382, "positions_angstrom": {"Al": [[7.919, 1.273, 1.682], [9.412, 3.335, 6.237], [7.845, 4.791, 4.291], [1.213, 3.819, 0.762], [0.948, 9.24, 1.071], [1.91, 6.26, 7.348], [2.64, 3.869, 3.304], [8.662, 9.509, 3.998], [5.593, 0.045, 8.717], [6.501, 2.783, 6.087], [3.997, 4.414, 6.385], [2.229, 1.149, 2.398], [4.136, 8.471, 0.438], [3.734, 4.448, 0.762], [1.549, 6.837, 2.101], [4.887, 2.968, 8.824], [2.973, 0.235, 6.783], [1.386, 1.424, 5.187], [4.717, 7.141, 5.766], [7.915, 2.034, 9.024], [2.822, 0.585, 9.681], [8.426, 9.451, 9.84], [6.815, 6.679, 0.005], [5.867, 10.183, 5.709], [2.062, 6.159, 4.7], [1.938, 6.688, 9.842], [8.595, 7.147, 1.892], [2.011, 2.9, 7.937], [7.393, 8.562, 6.923], [10.246, 4.299, 8.576], [4.853, 6.099, 8.711], [7.658, 5.676, 7.19]], "N": [[2.322, 8.003, 0.71], [8.003, 2.097, 7.049], [5.273, 6.942, 4.038], [2.193, 10.106, 5.227], [9.372, 3.82, 4.498], [4.762, 4.514, 9.712], [10.158, 8.616, 4.719], [1.319, 5.262, 3.234], [7.768, 9.994, 5.71], [10.059, 3.952, 1.631], [8.419, 7.186, 6.474], [1.974, 10.236, 8.28]], "O": [[8.289, 0.774, 10.306], [2.518, 1.956, 6.467], [3.277, 4.598, 4.805], [7.604, 2.977, 1.354], [5.18, 7.357, 9.96], [2.592, 4.526, 7.399], [6.284, 6.495, 1.788], [5.715, 8.441, 6.387], [0.375, 3.071, 7.301], [4.785, 0.247, 7.107], [6.303, 0.913, 2.133], [1.838, 0.558, 0.732], [1.136, 3.365, 9.511], [7.069, 4.489, 5.884], [4.109, 4.957, 2.394], [7.911, 8.088, 0.418], [6.384, 4.414, 3.451], [8.871, 5.874, 3.196], [5.008, 5.804, 6.89], [2.09, 7.667, 3.646], [9.523, 10.357, 7.789], [5.066, 3.156, 7.034], [6.806, 6.133, 8.652], [3.863, 1.185, 2.977], [4.327, 10.007, 9.865], [5.855, 1.559, 4.854], [10.032, 1.285, 5.53], [1.268, 9.953, 2.777], [3.354, 2.112, 8.989], [10.341, 7.682, 1.735], [8.84, 3.481, 9.575], [10.276, 9.249, 9.842], [0.713, 5.925, 8.782], [6.141, 1.727, 9.095], [7.571, 8.317, 3.113], [8.901, 0.331, 2.756], [9.056, 4.712, 7.369], [8.255, 5.634, 0.6], [2.657, 3.117, 1.546], [5.485, 9.679, 4.054], [2.133, 5.408, 0.677], [1.68, 2.333, 3.693], [3.121, 6.814, 8.58], [4.99, 8.784, 1.882], [2.971, 6.995, 5.988], [7.106, 9.436, 8.528], [0.492, 8.169, 7.374], [0.668, 6.214, 5.901]], "Si": [[0.497, 9.529, 8.281], [8.843, 0.706, 6.46], [10.013, 7.533, 6.046], [8.616, 4.046, 0.761], [10.099, 4.63, 3.217], [5.347, 0.848, 3.359], [1.365, 9.085, 4.203], [5.876, 8.247, 3.089], [5.502, 5.645, 2.949]]}}, "run_times": ["melt and quench on the learned potential PET-MAD-S 1.6 (with VASP's single points, to correct its pressure), 6 runs (101 atoms): 2,964 to 5,857 s each on 4 vCPUs (AMD EPYC, Intel Xeon).", "r²SCAN+rVV10 relaxation in VASP, 6 runs (101 atoms): 212 to 661 s each on 16 vCPUs (AMD EPYC, Intel Xeon).", "r²SCAN response to a field in VASP, 4 runs (101 atoms): 616 to 1,131 s each on 16 vCPUs (AMD EPYC).", "r²SCAN+rVV10 force constants in VASP, 4 runs (101 atoms): 408 to 669 s each on 16 vCPUs (AMD EPYC).", "r²SCAN+rVV10 elastic constants in VASP, 6 runs (101 atoms): 649 to 1,025 s each on 16 vCPUs (AMD EPYC, Intel Xeon).", "HSE06 levels in VASP, 4 runs (101 atoms): 93 to 116 s each on 16 vCPUs (AMD EPYC).", "r²SCAN optical spectrum in VASP, 4 runs (101 atoms): 269 to 437 s each on 16 vCPUs (AMD EPYC, Intel Xeon)."]}